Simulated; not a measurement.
{"material": "HfO2 with Ti on 6.25% of the cation sites, as a (111) film at 0% biaxial strain", "wanted": "its permittivity, stiffness and piezoelectric constants", "series": ["Fluorite oxides with 2 Ti on cation sites, in a cell of 32 formula units, as a (111) film at 0% strain: the host changes", "HfO2 with 2 X on cation sites, in a cell of 32 formula units, as a (111) film at 0% strain: the element X changes", "HfO2 with n Ti on cation sites, in a cell of 32 formula units, as a (111) film at 0% strain: the number n changes", "HfO2 with 2 Ti on cation sites, in a cell of 32 formula units, as a (111) film: the strain changes"], "method": "Plane-wave PAW DFT in our DFT code, at 0 K, in a neutral periodic cell of 32 formula units, Hf30Ti2O64, with a smooth cutoff centred at 570 eV (510 in HSE06). Structures were searched with the learned potential PET-MAD, and relaxed on the forces of r²SCAN+rVV10. The cations are in one fixed quasi-random arrangement. The search for the tetragonal phase leans against forms in which Hf and Zr lose their eighth bond, so such a form can lie lower. The film is a bulk cell with no surfaces, whose plane is held at this strain from the same composition's stress-free polar phase (positive is tensile). It can stretch and shear out of that plane. The other phases are clamped to that plane, each in the lowest of the orientations that fit it best. One that wasn't found may last in an orientation that fits less well. Values in r²SCAN, PBEsol and LDA are each relaxed again in that functional, on its own lattice. Gaps are between the last filled and the first empty level on four k-points that include Γ, after a search for lower electronic states, and HSE06's are on the r²SCAN+rVV10 structures. Optical permittivities and Born charges are by perturbation theory, on k-points that our DFT code refines. The ions' harmonic response, the stiffness and the Berry phases are by finite differences on the k-point (¼, ¼, ¼).", "definitions": "Permittivities are relative and at fixed strain, stiffnesses are at fixed field, and piezoelectric constants are the proper ones. All are those of one domain, with no part from moving walls, hopping defects or a change of phase. Axes 1, 2 and 3 are x, y and z, which lie along or near each cell's a, b and c. In the polar phase a is the long axis, and c points along the polarisation as counted from the fluorite structure. The tetragonal phase has a cell like the fluorite's, and its fourfold axis is that of its largest shift, which is usually a. d33f is along the normal of the film, with the plane across it clamped. A mean is a third of the trace. Stiffnesses are the slopes of the stress in the strained state, and C13 is that of σ3. The effective polar frequency is that at which one vibration with all the Born charges' strength would give the ions' part of the permittivity. The shifts are means along axis 3, for a field or a strain along it, and linearity is tested only there. Coordinations are Hoppe's effective ones.", "known_errors": ["Mean errors of r²SCAN+rVV10 against measurements at room temperature, with marks that were set beforehand: monoclinic and polar fluorites' static permittivity, 17% on 4 values (mark 25%); bulk yttria-stabilised zirconia's static permittivity, 21% on 4 values (mark 20%) and 44% on 1 change with doping, which misses; doped tetragonal and cubic films' static permittivity, 41% on 6 values (mark 25%), which misses; yttria-stabilised zirconia's optical permittivity, 9% on 1 value (mark 10%).", "For HfO2 and its alloys alone, the sizes were off by these amounts: static permittivity −31 to +145% (8 values).", "For ZrO2 and its alloys alone, the sizes were off by these amounts: static permittivity −11 to +27% (6 values); optical permittivity +9% (1 value).", "Laboratories differ by up to about half on these permittivities. Stiffnesses, piezoelectric constants, strained films and uncompensated vacancies weren't checked against measurements.", "Against denser k-meshes, in one or two doped cells, the semilocal permittivities, stiffnesses and e33 moved by 0.2% at most, and the shears' e by under 2%, but the one k-point splits tetragonal HfO2's two equal principal values by up to 6%.", "In 16 polar cells VASP, along our DFT code's patterns of shifts, differed on average by 2.9% in the ions' part of ε33, 3.7% in e33 and 0.6% in C33.", "In 3 doped hafnias, the standard deviation between two or three quasi-random arrangements was 0 to 2% in the monoclinic phase's mean static permittivity, 1 to 5% in the polar one's, 18 to 39% in the tetragonal one's and 7 to 43% in e33.", "In 5 doped zirconias, the standard deviation between two or three quasi-random arrangements was 0 to 1% in the monoclinic phase's mean static permittivity, 1 to 10% in the polar one's, 2 to 7% in the tetragonal one's and 3 to 32% in e33."], "doubts": ["Some of these results are doubtful; see the notes after them."], "phases": {"polar orthorhombic (Pca2₁)": {"mean_static_permittivity": {"r²SCAN+rVV10": 23.0, "r²SCAN": 24.0, "PBEsol": 24.4, "LDA": 22.8}, "static_permittivity_normal_to_the_film": {"r²SCAN+rVV10": 22.8, "r²SCAN": 23.7, "PBEsol": 24.2, "LDA": 22.8}, "static_permittivity_11_22_33": {"r²SCAN+rVV10": [20.3, 25.1, 23.5], "r²SCAN": [20.9, 26.3, 24.9], "PBEsol": [21.7, 27.2, 24.4], "LDA": [20.5, 25.5, 22.3]}, "mean_optical_permittivity": {"r²SCAN+rVV10": 4.87, "r²SCAN": 4.84, "PBEsol": 5.29, "LDA": 5.32}, "e33_C_per_m2": {"r²SCAN+rVV10": -1.59, "r²SCAN": -1.64, "PBEsol": -1.51, "LDA": -1.54}, "e31_C_per_m2": {"r²SCAN+rVV10": -2.17, "r²SCAN": -2.78, "PBEsol": -2.1, "LDA": -1.57}, "e32_C_per_m2": {"r²SCAN+rVV10": -1.76, "r²SCAN": -1.93, "PBEsol": -1.7, "LDA": -1.53}, "e15_C_per_m2": {"r²SCAN+rVV10": -0.38, "r²SCAN": -0.51, "PBEsol": -0.38, "LDA": -0.26}, "e24_C_per_m2": {"r²SCAN+rVV10": 0.65, "r²SCAN": 0.58, "PBEsol": 0.7, "LDA": 0.75}, "d33f_pm_per_V": {"r²SCAN+rVV10": -1.44, "r²SCAN": -1.92, "PBEsol": -1.27, "LDA": -0.94}, "C11_C22_C33_GPa": {"r²SCAN+rVV10": [379, 409, 400], "r²SCAN": [330, 401, 397], "PBEsol": [363, 390, 382], "LDA": [417, 414, 399]}, "C23_C13_C12_GPa": {"r²SCAN+rVV10": [127, 103, 141], "r²SCAN": [121, 84, 118], "PBEsol": [124, 104, 137], "LDA": [137, 127, 165]}, "C44_C55_C66_GPa": {"r²SCAN+rVV10": [96, 93, 138], "r²SCAN": [93, 82, 131], "PBEsol": [89, 86, 130], "LDA": [94, 98, 142]}, "gap_eV": {"r²SCAN+rVV10": 3.39, "r²SCAN": 3.38, "PBEsol": 3.01, "LDA": 3.03, "HSE06": 4.68}, "lattice_constants_A": {"r²SCAN+rVV10": [5.224, 4.996, 5.027], "r²SCAN": [5.244, 5.009, 5.043], "PBEsol": [5.221, 4.996, 5.025], "LDA": [5.172, 4.956, 4.979]}, "what_explains_them_in_r²SCAN+rVV10": {"volume_per_cation_site_A3": 32.8, "density_g_per_cm3": 10.242, "by_element": {"Ti": {"coordination": 6.0, "bond_A": 2.022, "bader_charge_e": 2.36, "mean_born_charge_e": 5.19, "shift_against_O_pm_per_MV_per_cm": 1.05, "shift_against_O_pm_per_percent_of_strain": -1.57}, "Hf": {"coordination": 6.8, "bond_A": 2.129, "bader_charge_e": 2.73, "mean_born_charge_e": 5.23, "shift_against_O_pm_per_MV_per_cm": 0.71, "shift_against_O_pm_per_percent_of_strain": -1.08}, "O": {"coordination": 3.4, "bond_A": 2.12, "bader_charge_e": -1.35, "mean_born_charge_e": -2.61}}, "mean_stress_in_the_plane_GPa": -0.2, "anions'_mean_polar_shift_A": 0.284, "effective_polar_frequency_per_cm": 302, "ions'_part_of_the_permittivity_33": {"linear": 18.7, "between fields of ±1 MV/cm": 18.7}, "with_the_ions_clamped": {"e33_C_per_m2": 0.64, "C33_GPa": 456}, "ions'_part_of_e33_C_per_m2": {"linear": -2.23, "between strains of ±0.5%": -2.23}}}, "tetragonal (P4₂/nmc)": {"orientation": "It has its fourfold axis at about 55° to the film's normal.", "mean_static_permittivity": {"r²SCAN+rVV10": 207.1, "r²SCAN": 72.3, "PBEsol": 61.9, "LDA": 70.8}, "static_permittivity_normal_to_the_film": {"r²SCAN+rVV10": 41.5, "r²SCAN": 41.1, "PBEsol": 42.8, "LDA": 40.5}, "static_permittivity's_principal_values": {"r²SCAN+rVV10": [17.7, 49.3, 554.2], "r²SCAN": [18.5, 51.6, 146.8], "PBEsol": [19.0, 48.7, 118.0], "LDA": [18.8, 47.8, 145.8]}, "mean_optical_permittivity": {"r²SCAN+rVV10": 4.8, "r²SCAN": 4.76, "PBEsol": 5.22, "LDA": 5.27}, "gap_eV": {"r²SCAN+rVV10": 3.9, "r²SCAN": 3.88, "PBEsol": 3.46, "LDA": 3.46, "HSE06": 5.21}, "lattice_constants_A": {"r²SCAN+rVV10": [5.056, 5.048, 5.198], "r²SCAN": [5.062, 5.068, 5.235], "PBEsol": [5.055, 5.048, 5.194], "LDA": [5.015, 5.001, 5.127]}, "share_of_Hf_and_Zr_with_eight_bonds_of_those_that_vacancies_allow": {"r²SCAN+rVV10": 0.67, "r²SCAN": 0.6, "PBEsol": 0.6, "LDA": 0.67}, "what_explains_them_in_r²SCAN+rVV10": {"angles_deg": [87.6, 90.0, 91.4], "volume_per_cation_site_A3": 33.13, "density_g_per_cm3": 10.141, "by_element": {"Ti": {"coordination": 4.4, "bond_A": 1.893, "bader_charge_e": 2.34, "mean_born_charge_e": 5.09, "shift_against_O_pm_per_MV_per_cm": -0.35}, "Hf": {"coordination": 6.4, "bond_A": 2.126, "bader_charge_e": 2.74, "mean_born_charge_e": 5.25, "shift_against_O_pm_per_MV_per_cm": 0.57}, "O": {"coordination": 3.2, "bond_A": 2.11, "bader_charge_e": -1.36, "mean_born_charge_e": -2.62}}, "mean_stress_in_the_plane_GPa": 0.4, "anions'_mean_tetragonal_shift_along_a_b_c_A": [0.0, 0.02, 0.31], "effective_polar_frequency_per_cm": 90, "ions'_part_of_the_permittivity_33": {"linear": 13.6, "between fields of ±1 MV/cm": 14.1}}}, "monoclinic (P2₁/c)": {"orientation": "It has its long axis (when stress-free) at about 55° to the film's normal, its twofold axis at about 55° to the film's normal and the normal within its acute angle.", "mean_static_permittivity": {"r²SCAN+rVV10": 25.5, "r²SCAN": 26.6, "PBEsol": 26.0, "LDA": 23.9}, "static_permittivity_normal_to_the_film": {"r²SCAN+rVV10": 20.9, "r²SCAN": 21.4, "PBEsol": 21.8, "LDA": 20.7}, "static_permittivity's_principal_values": {"r²SCAN+rVV10": [15.9, 23.7, 36.9], "r²SCAN": [16.3, 24.8, 38.7], "PBEsol": [16.8, 24.5, 36.6], "LDA": [16.1, 22.9, 32.9]}, "mean_optical_permittivity": {"r²SCAN+rVV10": 4.66, "r²SCAN": 4.63, "PBEsol": 5.05, "LDA": 5.08}, "gap_eV": {"r²SCAN+rVV10": 3.67, "r²SCAN": 3.67, "PBEsol": 3.25, "LDA": 3.25, "HSE06": 4.97}, "lattice_constants_A": {"r²SCAN+rVV10": [5.03, 5.145, 5.378], "r²SCAN": [5.043, 5.157, 5.398], "PBEsol": [5.033, 5.144, 5.377], "LDA": [4.994, 5.103, 5.323]}, "what_explains_them_in_r²SCAN+rVV10": {"angles_deg": [84.7, 88.2, 90.5], "volume_per_cation_site_A3": 34.63, "density_g_per_cm3": 9.702, "by_element": {"Ti": {"coordination": 5.3, "bond_A": 1.963, "bader_charge_e": 2.36, "mean_born_charge_e": 5.23, "shift_against_O_pm_per_MV_per_cm": 0.66}, "Hf": {"coordination": 6.2, "bond_A": 2.111, "bader_charge_e": 2.73, "mean_born_charge_e": 5.23, "shift_against_O_pm_per_MV_per_cm": 0.53}, "O": {"coordination": 3.1, "bond_A": 2.103, "bader_charge_e": -1.35, "mean_born_charge_e": -2.61}}, "mean_stress_in_the_plane_GPa": 2.3, "effective_polar_frequency_per_cm": 278, "ions'_part_of_the_permittivity_33": {"linear": 13.8, "between fields of ±1 MV/cm": 13.8}}}}, "r²SCAN+rVV10_structure_of_the_polar_phase": {"cell_A": [[10.449, -0.004, -0.006], [0.005, 9.993, -0.006], [0.005, -0.004, 10.054]], "fractional_positions": {"Ti": "0.9802 0.9958 0.9990; 0.7697 0.4961 0.7475", "Hf": "0.9833 0.9908 0.5001; 0.0149 0.7608 0.7528; 0.0166 0.7599 0.2485; 0.9814 0.4903 0.9971; 0.9839 0.4917 0.5017; 0.0136 0.2581 0.7493; 0.0158 0.2576 0.2504; 0.7670 0.9898 0.7517; 0.7679 0.9923 0.2473; 0.7364 0.7577 0.9997; 0.7341 0.7582 0.4999; 0.7673 0.4904 0.2511; 0.7331 0.2595 0.9978; 0.7351 0.2613 0.5038; 0.4847 0.9896 0.9992; 0.4847 0.9915 0.5002; 0.5150 0.7560 0.7479; 0.5169 0.7577 0.2502; 0.4840 0.4900 0.0007; 0.4843 0.4910 0.5010; 0.5174 0.2604 0.7511; 0.5176 0.2581 0.2514; 0.2654 0.9914 0.7516; 0.2664 0.9896 0.2501; 0.2317 0.7600 0.0015; 0.2331 0.7586 0.5007; 0.2649 0.4913 0.7506; 0.2658 0.4898 0.2489; 0.2339 0.2554 0.9980; 0.2341 0.2584 0.5001", "O": "0.8664 0.8531 0.8740; 0.8826 0.8541 0.6239; 0.8666 0.8543 0.3726; 0.8884 0.8595 0.1196; 0.9303 0.5870 0.8149; 0.8135 0.5871 0.5746; 0.9335 0.5898 0.3214; 0.8170 0.5897 0.0718; 0.8604 0.3602 0.8695; 0.8830 0.3563 0.6250; 0.8685 0.3534 0.3744; 0.8836 0.3517 0.1219; 0.9354 0.0878 0.8262; 0.8177 0.0908 0.5731; 0.9345 0.0886 0.3196; 0.8192 0.0861 0.0630; 0.6168 0.8878 0.8738; 0.6337 0.8956 0.6249; 0.6179 0.8953 0.3743; 0.6357 0.8930 0.1239; 0.6875 0.6483 0.8131; 0.5640 0.6636 0.5648; 0.6844 0.6596 0.3188; 0.5667 0.6604 0.0664; 0.6150 0.3926 0.8773; 0.6377 0.4001 0.6312; 0.6185 0.3951 0.3780; 0.6334 0.3948 0.1267; 0.6832 0.1578 0.8195; 0.5664 0.1638 0.5679; 0.6864 0.1612 0.3189; 0.5679 0.1584 0.0703; 0.3652 0.8538 0.8750; 0.3829 0.8545 0.6258; 0.3678 0.8535 0.3756; 0.3846 0.8541 0.1250; 0.4338 0.5879 0.8180; 0.3155 0.5888 0.5692; 0.4346 0.5871 0.3174; 0.3146 0.5880 0.0681; 0.3648 0.3544 0.8754; 0.3836 0.3549 0.6256; 0.3675 0.3542 0.3755; 0.3834 0.3524 0.1250; 0.4350 0.0885 0.8189; 0.3157 0.0880 0.5680; 0.4350 0.0882 0.3186; 0.3162 0.0871 0.0673; 0.1114 0.8997 0.8810; 0.1321 0.8953 0.6278; 0.1175 0.8951 0.3766; 0.1341 0.8930 0.1271; 0.1817 0.6620 0.8192; 0.0650 0.6617 0.5695; 0.1842 0.6604 0.3184; 0.0653 0.6575 0.0688; 0.1140 0.3937 0.8741; 0.1330 0.3950 0.6248; 0.1167 0.3949 0.3746; 0.1323 0.3882 0.1233; 0.1850 0.1631 0.8147; 0.0653 0.1610 0.5680; 0.1843 0.1609 0.3164; 0.0626 0.1475 0.0640"}}, "notes_on_the_results": {"doubts": ["In every method the tetragonal cell has distorted with the cell's own period, and only 60 to 67% of the Hf and Zr that could have eight bonds keep them. That can halve its permittivity.", "The methods disagree widely on the tetragonal phase's mean static permittivity: from 61.9 to 207.1.", "In r²SCAN+rVV10 and r²SCAN the monoclinic cell lies 25% of the way from the pure phase to the polar phase, so its permittivity can be far from an undistorted one's."]}, "run_times": ["one phase's search with PET-MAD, and its r²SCAN+rVV10 relaxations in our DFT code, 3 runs (96 atoms): 227 to 421 s each on 4 vCPUs (AMD EPYC).", "one phase's search with PET-MAD, and its r²SCAN+rVV10 relaxations in our DFT code, 3 runs (96 atoms): 167 to 474 s each on 8 vCPUs (AMD EPYC).", "one phase's r²SCAN+rVV10 relaxations in our DFT code as a clamped film, with starts and steps from PET-MAD, 3 runs (96 atoms): 240 to 789 s each on 8 vCPUs (AMD EPYC, Intel Xeon).", "r²SCAN+rVV10 relaxations and responses to fields and strains, for 3 phases, in our DFT code (96 atoms): 4,712 s on 16 vCPUs (Intel Xeon).", "the phases relaxed again in r²SCAN, in our DFT code, with steps from PET-MAD (96 atoms): 242 s on 8 vCPUs (Intel Xeon).", "r²SCAN relaxations and responses to fields and strains, for 3 phases, in our DFT code (96 atoms): 1,558 s on 16 vCPUs (AMD EPYC).", "the phases relaxed again in PBEsol, in our DFT code, with steps from PET-MAD (96 atoms): 144 s on 8 vCPUs (Intel Xeon).", "PBEsol relaxations and responses to fields and strains, for 3 phases, in our DFT code (96 atoms): 1,892 s on 16 vCPUs (AMD EPYC).", "the phases relaxed again in LDA, in our DFT code, with steps from PET-MAD (96 atoms): 307 s on 8 vCPUs (Intel Xeon).", "LDA relaxations and responses to fields and strains, for 3 phases, in our DFT code (96 atoms): 2,231 s on 16 vCPUs (Intel Xeon).", "HSE06 single points in our DFT code, with a search for lower electronic states (96 atoms): 1,887 s on 16 vCPUs (Intel Xeon)."]}